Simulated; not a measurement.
{"material": "amorphous Si₅₉Mg₂₈Zr₈Y₅ oxynitride with 15% N", "family": "silicate glasses and oxynitrides", "design": {"base": "Si", "second": "Zr", "second_percent": 8, "third": "Mg", "third_percent": 28, "fourth": "Y", "fourth_percent": 5, "nitrogen": 15}, "nominal_atomic_percent": {"Mg": 10.87, "N": 9.18, "O": 52.01, "Si": 22.9, "Y": 1.94, "Zr": 3.1}, "method": "One cell of this glass, which learned potentials quenched from the melt and DFT then relaxed. One cell's values scatter about the glass's. Springs kept the hot anions from pairing. So fast a quench leaves more disorder than a real glass has, and the composition may really crystallise or unmix. VASP then calculated the cells in r²SCAN+rVV10 at one k-point, without spin. A cell counts as relaxed if no force is over 0.15 eV/Å. A learned potential proposes how the ions follow a strain or a field, and directions in which it slides are pinned. That can leave one cell's modulus a fifth too high. The moduli are Voigt's averages, an upper bound. Neighbours are counted within 1.32 times the cation's usual distance to its three nearest anions, and their means are over the cations. The mean bond length averages each kind of bond's median. The formation energy is from the elements' crystals and molecules, whose runs had their own cutoff and k-meshes, with no correction. The electrons' responses are plain r²SCAN's. The spectrum is of independent electrons on a finer mesh, with the empty bands raised by HSE06's shift. Tauc's line is fitted where α is 30,000 to 200,000 per cm, and no gap is given where it ends well below the cells' lowest transitions. The index is at 633 nm, from ε∞ in a finite field, with that spectrum's dispersion.", "check_against_measurements": {"summary": "Against measurements on dense films and bulk glasses of oxides and oxynitrides, this method's mean error, and its root-mean-square error in a change, were: density 1% low and 5% (45 cases); Young's modulus 18% low and 21% (29 cases); index 1% high and 3% (34 cases); dielectric constant κ 3% low and 37% (76 cases); Tauc gap 13% low and 23% (31 cases, and 1 with no value). Over amorphous materials of all sorts, they were 1% high and 2% for 50 bond lengths, and 1% high and 13% for 53 coordination numbers. No formation energy or thermal conductivity was compared.", "properties": {"density": {"bar": "met", "least_change_taken_as_resolved": "12%"}, "Young's modulus": {"bar": "missed, with an error in a change of 21% (23% among films), against a bar of 11% and 64% for predicting no change", "least_change_taken_as_resolved": "26%"}, "refractive index": {"bar": "missed, with an error in a change of 4.1% among films, against a bar of 3.5% and 19% for predicting no change", "least_change_taken_as_resolved": "7%"}, "dielectric constant κ": {"bar": "missed, with an error in a change of 37% (45% among films), against a bar of 15% and 90% for predicting no change", "least_change_taken_as_resolved": "45%"}, "Tauc gap": {"bar": "missed, with an error in a change of 23%, against a bar of 9% and 39% for predicting no change", "least_change_taken_as_resolved": "26%"}, "mean bond length": {"bar": "missed, with an error in a change of 2.7% among films, against a bar of 2% and 22% for predicting no change", "least_change_taken_as_resolved": "4%"}, "mean coordination number": {"bar": "missed, with an error in a change of 13% (15% among films), against a bar of 10% and 69% for predicting no change", "least_change_taken_as_resolved": "17%"}}}, "atoms_in_the_cell": {"Mg": 11, "N": 10, "O": 53, "Si": 24, "Y": 2, "Zr": 3}, "density_g_per_cm3": 3.157, "youngs_modulus_gpa": 121.412, "mean_coordination": 4.525, "mean_bond_length_angstrom": 1.865, "formation_energy_ev_per_atom": -2.769, "bulk_modulus_gpa": 95.805, "shear_modulus_gpa": 47.103, "failures": [], "structure_from_the_learned_potential": {"cubic_cell_side_angstrom": 10.798, "positions_angstrom": {"Mg": [[0.58, 2.484, 5.534], [10.286, 5.212, 7.495], [0.859, 9.391, 1.328], [0.922, 0.383, 8.487], [6.047, 4.408, 4.183], [7.699, 3.85, 9.525], [8.363, 2.174, 4.076], [0.268, 7.859, 6.684], [1.739, 1.09, 3.233], [2.085, 5.999, 1.438], [2.449, 10.334, 5.496]], "N": [[0.429, 7.637, 2.28], [3.299, 6.873, 10.602], [2.965, 9.583, 0.808], [2.297, 9.404, 3.507], [6.284, 10.492, 4.759], [5.171, 1.221, 6.607], [2.329, 7.915, 6.471], [6.895, 7.758, 0.319], [7.777, 8.163, 4.658], [7.878, 1.527, 7.155]], "O": [[4.376, 1.188, 9.085], [9.112, 3.176, 2.317], [5.769, 10.32, 0.23], [2.003, 1.055, 10.195], [6.147, 5.791, 2.853], [0.042, 8.727, 4.817], [7.862, 5.944, 9.311], [9.211, 6.125, 3.585], [8.948, 10.649, 3.959], [9.317, 8.136, 9.85], [6.382, 3.705, 7.617], [10.393, 0.712, 10.27], [4.635, 3.281, 3.309], [3.529, 4.72, 1.468], [0.303, 5.054, 2.076], [4.935, 2.526, 0.739], [0.968, 4.132, 6.691], [0.66, 2.809, 3.515], [3.133, 9.099, 8.934], [4.476, 8.025, 2.425], [2.8, 2.008, 1.792], [8.14, 1.958, 10.796], [9.173, 6.335, 0.892], [8.469, 10.622, 9.033], [3.296, 2.961, 7.331], [9.543, 6.561, 6.207], [9.292, 10.09, 6.434], [1.959, 6.723, 4.189], [2.507, 0.47, 7.262], [0.399, 2.879, 0.768], [2.61, 5.159, 8.546], [7.007, 1.979, 2.579], [9.128, 3.764, 8.129], [4.432, 7.111, 8.006], [7.148, 4.14, 0.666], [6.596, 2.765, 5.081], [4.557, 7.08, 5.096], [9.439, 2.913, 5.545], [3.25, 5.209, 6.007], [3.189, 1.138, 4.602], [6.836, 9.783, 7.332], [0.272, 9.294, 8.144], [7.138, 5.758, 5.387], [0.604, 0.432, 1.76], [1.06, 8.368, 10.419], [6.922, 9.262, 2.542], [0.566, 0.46, 4.982], [4.487, 10.772, 2.538], [4.407, 9.455, 6.574], [8.359, 10.201, 0.754], [10.64, 1.645, 7.437], [5.159, 5.261, 9.445], [0.229, 6.739, 8.413]], "Si": [[7.703, 2.812, 1.392], [0.809, 1.34, 0.437], [8.801, 0.478, 10.448], [3.749, 1.432, 7.632], [9.321, 2.494, 7.127], [6.476, 2.378, 6.686], [8.284, 7.049, 10.485], [8.499, 6.662, 4.982], [3.774, 6.054, 9.202], [8.179, 10.686, 7.477], [10.753, 3.436, 2.23], [10.076, 6.382, 2.233], [3.014, 6.732, 5.456], [7.568, 9.694, 3.999], [2.754, 8.46, 10.392], [1.214, 8.127, 3.7], [3.532, 8.437, 7.51], [3.917, 3.192, 1.822], [10.14, 10.237, 5.053], [2.484, 4.327, 7.151], [10.789, 8.112, 9.194], [5.715, 10.392, 6.335], [3.593, 9.404, 2.371], [6.904, 9.377, 0.857]], "Y": [[5.499, 5.895, 0.775], [6.419, 5.878, 7.615]], "Zr": [[5.011, 1.333, 3.989], [5.911, 7.477, 3.74], [4.087, 0.75, 0.203]]}}, "structure_relaxed_by_dft": {"cubic_cell_side_angstrom": 10.779, "positions_angstrom": {"Mg": [[0.584, 2.486, 5.513], [10.259, 5.197, 7.496], [0.836, 9.383, 1.316], [0.918, 0.379, 8.466], [5.997, 4.412, 4.202], [7.673, 3.832, 9.498], [8.33, 2.187, 4.074], [0.267, 7.832, 6.673], [1.732, 1.089, 3.233], [2.078, 6.008, 1.439], [2.443, 10.324, 5.484]], "N": [[0.417, 7.638, 2.28], [3.289, 6.869, 10.582], [2.948, 9.58, 0.812], [2.302, 9.391, 3.513], [6.295, 10.492, 4.755], [5.158, 1.212, 6.591], [2.329, 7.892, 6.459], [6.877, 7.742, 0.318], [7.763, 8.141, 4.641], [7.861, 1.519, 7.144]], "O": [[4.387, 1.194, 9.069], [9.1, 3.176, 2.311], [5.766, 10.311, 0.236], [2.011, 1.059, 10.163], [6.147, 5.758, 2.846], [0.046, 8.709, 4.816], [7.851, 5.926, 9.297], [9.203, 6.101, 3.587], [8.941, 10.628, 3.938], [9.292, 8.124, 9.829], [6.367, 3.702, 7.608], [10.388, 0.697, 10.253], [4.618, 3.278, 3.303], [3.506, 4.719, 1.469], [0.307, 5.056, 2.063], [4.928, 2.54, 0.735], [0.959, 4.132, 6.673], [0.67, 2.813, 3.505], [3.135, 9.093, 8.919], [4.467, 8.001, 2.404], [2.789, 1.994, 1.783], [8.131, 1.941, 0.002], [9.156, 6.321, 0.893], [8.459, 10.589, 9.023], [3.288, 2.953, 7.311], [9.524, 6.548, 6.207], [9.273, 10.069, 6.417], [1.95, 6.703, 4.179], [2.506, 0.455, 7.254], [0.406, 2.885, 0.756], [2.599, 5.15, 8.53], [6.991, 1.971, 2.581], [9.108, 3.75, 8.118], [4.426, 7.098, 7.992], [7.144, 4.134, 0.653], [6.573, 2.769, 5.079], [4.557, 7.065, 5.074], [9.42, 2.902, 5.528], [3.252, 5.191, 5.989], [3.172, 1.16, 4.606], [6.824, 9.751, 7.324], [0.269, 9.279, 8.118], [7.12, 5.744, 5.377], [0.605, 0.441, 1.759], [1.054, 8.362, 10.398], [6.9, 9.243, 2.54], [0.571, 0.461, 4.969], [4.484, 10.752, 2.551], [4.4, 9.435, 6.554], [8.36, 10.166, 0.767], [10.624, 1.633, 7.42], [5.145, 5.242, 9.428], [0.23, 6.722, 8.401]], "Si": [[7.689, 2.805, 1.39], [0.821, 1.345, 0.432], [8.794, 0.463, 10.435], [3.745, 1.425, 7.619], [9.304, 2.482, 7.113], [6.46, 2.371, 6.682], [8.267, 7.033, 10.469], [8.483, 6.644, 4.976], [3.762, 6.043, 9.19], [8.167, 10.663, 7.467], [10.74, 3.44, 2.222], [10.057, 6.376, 2.232], [3.014, 6.718, 5.437], [7.558, 9.675, 3.992], [2.747, 8.457, 10.377], [1.214, 8.118, 3.695], [3.525, 8.425, 7.497], [3.896, 3.191, 1.818], [10.124, 10.219, 5.041], [2.477, 4.318, 7.136], [10.765, 8.1, 9.176], [5.71, 10.368, 6.321], [3.587, 9.388, 2.37], [6.895, 9.354, 0.859]], "Y": [[5.496, 5.867, 0.773], [6.417, 5.875, 7.605]], "Zr": [[4.998, 1.336, 3.993], [5.914, 7.459, 3.709], [4.089, 0.755, 0.2]]}}, "run_times": ["melt and quench on the learned potential PET-MAD-S 1.6 (with VASP's single points, to correct its pressure), 6 runs (98 to 103 atoms): 5,332 to 7,628 s each on 4 vCPUs (AMD EPYC).", "r²SCAN+rVV10 relaxation in VASP, 6 runs (98 to 103 atoms): 215 to 417 s each on 16 vCPUs (AMD EPYC, Intel Xeon).", "r²SCAN response to a field in VASP, 4 runs (98 to 103 atoms): 1,210 to 3,210 s each on 16 vCPUs (AMD EPYC).", "r²SCAN+rVV10 force constants in VASP, 4 runs (98 to 103 atoms): 590 to 845 s each on 16 vCPUs (AMD EPYC, Intel Xeon).", "r²SCAN+rVV10 elastic constants in VASP, 6 runs (98 to 103 atoms): 575 to 919 s each on 16 vCPUs (AMD EPYC).", "HSE06 levels in VASP, 4 runs (98 to 103 atoms): 138 to 274 s each on 16 vCPUs (AMD EPYC, Intel Xeon).", "r²SCAN optical spectrum in VASP, 4 runs (98 to 103 atoms): 423 to 768 s each on 16 vCPUs (AMD EPYC, Intel Xeon).", "r²SCAN response to a field in VASP (again, by damped steps, as the Born charges had missed their sum rule) (103 atoms): 2,759 s on 16 vCPUs (AMD EPYC)."]}